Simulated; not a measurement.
{"formula": "URu2Si2", "space_group": "I4/mmm", "property": "relaxed structure and ground state", "method": {"name": "LAK", "program": "VASP 6.6.1", "in_general": "The crystal is relaxed with density functional theory in VASP, a plane-wave PAW code, using LAK, a meta-GGA functional, with spin. DFT starts from a learned potential's guess (PET-MAD or PET-OMat) where that lies near the starting structure, and from the starting structure too where the guess goes far. A few collinear magnetic orders are tried wherever a moment survives, and the relaxation keeps the starting symmetry unless such an order lowers it. All this is at 0 K, for perfectly ordered crystals, without zero-point energy, spin–orbit coupling, a Hubbard U or long-range dispersion forces. VASP gives the energies, forces and stresses, and our own optimiser moves the atoms and the cell, with the stress corrected for the finite cutoff.", "caveats": ["The moments on uranium are the spins alone, without the orbital moment, which opposes the spin and is usually as large or larger. The real moments on uranium, and their order, may be quite different, and in many such metals they vanish.", "Spin–orbit coupling, which is left out, splits the 5f bands of uranium, and DFT can miss strong correlation in them, so the real states at the Fermi level may be quite different."]}, "notes": ["The moments on uranium are the spins alone, without the orbital moment, which opposes the spin and is usually as large or larger. The real moments on uranium, and their order, may be quite different, and in many such metals they vanish.", "Uranium has no stable isotope, so this crystal is radioactive."], "values": {"volume_Å3_per_atom": 17.02, "density_g_per_cm3": 9.69, "formation_energy_eV_per_atom": -0.902, "band_gap_eV": 0.0, "magnetic_order": "antiferromagnetic", "net_spin_moment_μB_per_formula_unit": 0.0, "largest_atomic_spin_moment_μB": 2.36}, "structure": {"cell": {"a": 4.206, "c": 9.622}, "sites": [["U", "2a", 0, 0, 0], ["Ru", "4d", 0, 0.5, 0.25], ["Si", "4e", 0, 0, 0.3698]], "relaxed_in": "LAK", "starting_structure": "a measured one from the Crystallography Open Database", "before_relaxation": {"space_group": "I4/mmm", "cell": {"a": 4.13, "c": 9.6}, "sites": [["U", "2a", 0, 0, 0], ["Ru", "4d", 0, 0.5, 0.25], ["Si", "4e", 0, 0, 0.371]]}}, "measured": ["Measured at an unlisted temperature: a = 4.130 Å and c = 9.600 Å (Burlet et al., Journal of Magnetism and Magnetic Materials 108, 202, 1992; COD 1539916). The relaxed volume is 4.0% larger. In the measured cell, the relaxed fractional coordinates put every atom within 0.02 Å of its measured place."], "notes_on_the_results": {"notes": ["Relaxed URu₂Si₂: space group I4/mmm, 5 atoms in the primitive cell, 17.02 Å³ per atom, 9.69 g/cm³", "Neighbours: U has 8 Ru at 3.20 Å and 8 Si at 3.23 Å [2 more Si at 3.56 Å]. Ru has 4 Si at 2.40 Å, 4 Ru at 2.97 Å and 4 U at 3.20 Å. Si has 4 Ru at 2.40 Å, 1 Si at 2.51 Å and 4 U at 3.23 Å [1 more U at 3.56 Å].", "Formation energy: −0.902 eV per atom, from distorted γ-U (space group Fmmm, antiferromagnetic in LAK, unlike the real metal; LAK puts this form 40 meV per atom lower than α-U), hcp Ru (space group P6_3/mmc) and Si (space group Fd-3m).", "Magnetism: undecided, since the lowest states are too close to rank with confidence. One has a net moment of 2.4 μB per formula unit, and the results here are for another, which is antiferromagnetic, with no net moment. Spins are opposed in half of the U–U pairs at 4.21 Å and in 1/4 at 5.66 Å. The spins form (110) layers 3.0 Å apart, two up and two down. The moments within atomic spheres, whose radii are about 0.4 of each atom's shortest bond and so grow with it, are U ±2.36; Ru ±0.17 and 0.00 μB.", "This is the lowest state found from seven collinear starts. On the structure relaxed from parallel spins, rougher runs with fewer k-points give the states these energies in meV per U, by the share of U–U pairs that are opposed: parallel, 0; this order (half at 4.21 Å and 1/4 at 5.66 Å), +0.8; 1/4 at 4.21 Å and 1/4 at 5.66 Å, +3.5; half at 4.21 Å and half at 5.66 Å, +13.7; all at 4.21 Å and half at 5.66 Å, +18.4. With each relaxed and with the full k-points, this state lies 3.8 meV per U below parallel spins. The list leaves out further states, from +108 up.", "Band gap (LAK): none, so it is a metal. The density of states at the Fermi level, averaged over about 0.1 eV, is 0.50 per eV per atom. Spin–orbit coupling, which is left out, splits the 5f bands of uranium, and DFT can miss strong correlation in them, so the real states at the Fermi level may be quite different."]}, "run_times": {"this_calculation": ["VASP, LAK single point, 8 runs: from 71 s (5 atoms, 75 k-points, spin-polarised, light settings) to 13 min (10 atoms, 128 k-points, spin-polarised, light settings) on 4 vCPUs (AMD EPYC), summing to 39 min.", "VASP, LAK single point, 5 runs (spin-polarised): from 6.7 min (20 atoms, 64 k-points, light settings) to 32 min (20 atoms, 128 k-points) on 16 vCPUs (AMD EPYC), summing to 93 min.", "The learned potential PET-OMat, finite-difference Hessian to precondition DFT's relaxation, 4 runs: from 8 s (5 atoms) to 12 s (10 atoms) on 4 vCPUs, summing to 38 s.", "VASP, LAK relaxation, 3 runs (spin-polarised, 4 steps): from 2.5 min (5 atoms, 245 k-points) to 62 min (20 atoms, 60 k-points) on 16 vCPUs (AMD EPYC), summing to 88 min.", "VASP, LAK relaxation (10 atoms, 256 k-points, spin-polarised, 3 steps): 15 min on 32 vCPUs (AMD EPYC).", "VASP, LAK single point with band energies (20 atoms, 128 k-points, bands at 94 k-points, spin-polarised): 72 min on 16 vCPUs (AMD EPYC).", "Together these used 78 vCPU-hours."]}}